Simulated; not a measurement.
{"material": "amorphous Ta₀.₉Al₀.₁O₂.₄ on SiGe", "family": "amorphous insulators on silicon, germanium and other cubic channels", "design": {"channel": "SiGe", "host": "Ta", "guest": "Al", "share": 0.1, "nitrogen": 0}, "what": "one periodic stack of amorphous Ta₀.₉Al₀.₁O₂.₄ and SiGe(001), with two interfaces", "formula": "Al3Ta31Ge44O98Si44", "method": "A stack is periodic, with two abrupt interfaces on SiGe(001), and has no native oxide, interlayer, hydrogen or fixed charge. The insulator has just enough extra anions to take the electrons of the faces' cut bonds. The channel is an unstrained, ordered cell of eight atoms, and not a random alloy. The insulator was melted and quenched between the faces by the learned potential PET-MAD, with every mass set to 25 u, under restraints that keep the channel whole, its back bonds free of anions, the anions apart and the film unpolarised. Then r²SCAN relaxed it for up to about eight steps at one k-point, with the channel's inner planes held, and lined up the two sides by the potentials at their atoms. The insulator's edges are medians over 6 cells of the glass alone, which PET-MAD quenched and r²SCAN relaxed. They are from PBE0 with 1/ε∞ of exact exchange, in one snapshot of PET-MAD's zero-point and 300 K vibrations. The channel's edges are HSE06's at r²SCAN's lattice, with the valence edge raised as spin–orbit coupling raises r²SCAN's. The code is our DFT code, but for the channel's lattice and spin–orbit shift and the glass's ε∞, which are VASP's.", "check_against_measurements": {"summary": "This method failed its check, against internal photoemission from one group on 12 channels and photoemission from seven groups on silicon. Between channels, a change in the insulator's conduction edge over the channel's valence edge was 0.68 eV off (root mean square), where 0.5 was allowed and predicting no change gives 0.70. A change of insulator was 0.69 eV off for electrons, against 0.64, and 0.87 for holes, against 0.92. Without silica, both were about twice as far off as predicting no change. Against internal photoemission, the conduction edges of insulators other than silica lay 0.5 eV too low on silicon, on average, and 0.5 eV too high on germanium. Barriers for holes were 0.7 eV too high on average, and Al₂O₃'s and HfO₂'s on silicon 0.9 to 2.3 eV too high. Nine of the alloy channels weren't compared, SiGe among them. The channel's gap, which the barrier for electrons subtracts, is unchecked, as are the density, the permittivity and the bonds.", "properties": {}}, "caveats": ["The potential feels no long-range field, and it sets where the ions near the interface end up, and so the interface's dipole. Melting eight pairs again in r²SCAN moved their mean barriers by up to 0.7 eV, and the standard errors leave that out.", "A stack has a gap if r²SCAN gives it over 0.3 eV at its one k-point. The others are averaged in, and the mean is unsound if they are the majority.", "By our own rule, a cell is partly crystallised if its cations' strongest Bragg peak is over half a perfect crystal's. Glassy ones have 0.15 to 0.4 of it, and some lie between.", "The hybrid's gaps of these glasses can miss those of real films by about 2 eV either way. Silica's is 9.9 eV against a measured 8.9 (Afanas'ev and Stesmans, 2000)."], "this_stack": {"electron_barrier_ev": 0.954, "hole_barrier_ev": 3.912, "r2scan_gap_at_one_k_point_ev": 1.081}, "mean_of_all_stacks": {"electron_barrier_ev": 0.949, "hole_barrier_ev": 3.917, "percent_with_a_gap": 90.0}, "partly_crystallised": false, "strongest_bragg_peak_of_the_cations": 0.269, "mean_atom_of_the_channel_faces": {"bonds_to_insulator_anions": 2.125, "bonds_to_insulator_cations": 0.0, "bonds_along_the_face": 0.0, "share_with_under_four_bonds": 0.0}, "largest_force_left_ev_angstrom": 0.078, "quench_ps": 13.8, "structure_from_learned_potential": {"lattice_angstrom": [[11.106, 0.0, 0.0], [0.0, 11.106, 0.0], [0.0, 0.0, 31.93]], "sites_fractional": [["Si", 0.0472, 0.0349, 0.4334], ["Ge", 0.2413, 0.2517, 0.4226], ["Si", 0.9682, 0.4951, 0.4361], ["Ge", 0.2949, 0.7574, 0.4309], ["Si", 0.4782, 0.9897, 0.434], ["Ge", 0.7842, 0.2703, 0.4291], ["Si", 0.4778, 0.3847, 0.457], ["Ge", 0.7161, 0.7431, 0.4408], ["Si", 0.1142, 0.3957, 0.3901], ["Ge", 0.3819, 0.1249, 0.387], ["Si", 0.126, 0.8682, 0.3953], ["Ge", 0.4113, 0.6044, 0.3921], ["Si", 0.6098, 0.3749, 0.3962], ["Ge", 0.8997, 0.1271, 0.3882], ["Si", 0.6236, 0.8863, 0.393], ["Ge", 0.857, 0.6256, 0.3923], ["Si", 0.0101, 0.2597, 0.3457], ["Ge", 0.245, 0.9952, 0.3481], ["Si", 0.9973, 0.7486, 0.3508], ["Ge", 0.2542, 0.5116, 0.3486], ["Si", 0.5063, 0.2513, 0.3473], ["Ge", 0.7534, 0.0054, 0.3491], ["Si", 0.5079, 0.7532, 0.3484], ["Ge", 0.737, 0.4969, 0.3488], ["Si", 0.1223, 0.125, 0.3043], ["Ge", 0.3778, 0.375, 0.3043], ["Si", 0.1223, 0.625, 0.3043], ["Ge", 0.3778, 0.875, 0.3043], ["Si", 0.6223, 0.125, 0.3043], ["Ge", 0.8778, 0.375, 0.3043], ["Si", 0.6223, 0.625, 0.3043], ["Ge", 0.8778, 0.875, 0.3043], ["Si", 0.0027, 0.0, 0.2609], ["Ge", 0.2472, 0.25, 0.2609], ["Si", 0.0027, 0.5, 0.2609], ["Ge", 0.2472, 0.75, 0.2609], ["Si", 0.5027, 0.0, 0.2609], ["Ge", 0.7472, 0.25, 0.2609], ["Si", 0.5027, 0.5, 0.2609], ["Ge", 0.7472, 0.75, 0.2609], ["Si", 0.1223, 0.375, 0.2174], ["Ge", 0.3778, 0.125, 0.2174], ["Si", 0.1223, 0.875, 0.2174], ["Ge", 0.3778, 0.625, 0.2174], ["Si", 0.6223, 0.375, 0.2174], ["Ge", 0.8778, 0.125, 0.2174], ["Si", 0.6223, 0.875, 0.2174], ["Ge", 0.8778, 0.625, 0.2174], ["Si", 0.0027, 0.25, 0.1739], ["Ge", 0.2472, 0.0, 0.1739], ["Si", 0.0027, 0.75, 0.1739], ["Ge", 0.2472, 0.5, 0.1739], ["Si", 0.5027, 0.25, 0.1739], ["Ge", 0.7472, 0.0, 0.1739], ["Si", 0.5027, 0.75, 0.1739], ["Ge", 0.7472, 0.5, 0.1739], ["Si", 0.1223, 0.125, 0.1304], ["Ge", 0.3778, 0.375, 0.1304], ["Si", 0.1223, 0.625, 0.1304], ["Ge", 0.3778, 0.875, 0.1304], ["Si", 0.6223, 0.125, 0.1304], ["Ge", 0.8778, 0.375, 0.1304], ["Si", 0.6223, 0.625, 0.1304], ["Ge", 0.8778, 0.875, 0.1304], ["Si", 0.0038, 0.0033, 0.0851], ["Ge", 0.2425, 0.2532, 0.0851], ["Si", 0.0058, 0.4995, 0.0873], ["Ge", 0.2534, 0.7438, 0.0874], ["Si", 0.4968, 0.0028, 0.0874], ["Ge", 0.7501, 0.2462, 0.0882], ["Si", 0.5025, 0.5015, 0.0861], ["Ge", 0.7419, 0.7529, 0.0859], ["Si", 0.1023, 0.3624, 0.0415], ["Ge", 0.376, 0.1266, 0.0422], ["Si", 0.1248, 0.8681, 0.0464], ["Ge", 0.3797, 0.6216, 0.0401], ["Si", 0.624, 0.37, 0.0467], ["Ge", 0.8814, 0.1342, 0.0405], ["Si", 0.6019, 0.8701, 0.0434], ["Ge", 0.8862, 0.6358, 0.0462], ["Si", 0.9223, 0.264, 0.9802], ["Ge", 0.262, 0.9698, 0.0007], ["Si", 0.0287, 0.733, 0.001], ["Ge", 0.2201, 0.5103, 0.002], ["Si", 0.5226, 0.2338, 0.002], ["Ge", 0.7206, 0.0169, 0.0079], ["Si", 0.4716, 0.7678, 0.9934], ["Ge", 0.771, 0.4878, 0.0101], ["O", 0.5762, 0.3212, 0.6462], ["O", 0.4194, 0.6204, 0.7219], ["O", 0.145, 0.1368, 0.4479], ["O", 0.1223, 0.6308, 0.9852], ["Ta", 0.1104, 0.127, 0.9117], ["O", 0.5031, 0.035, 0.6336], ["O", 0.2993, 0.2402, 0.6522], ["O", 0.8322, 0.4685, 0.8069], ["O", 0.1655, 0.388, 0.5314], ["O", 0.8215, 0.25, 0.8501], ["O", 0.1556, 0.5561, 0.7595], ["O", 0.5217, 0.0326, 0.4808], ["Ta", 0.4861, 0.7055, 0.8345], ["O", 0.262, 0.2044, 0.9182], ["Ta", 0.0677, 0.0027, 0.6846], ["O", 0.796, 0.7219, 0.6164], ["Al", 0.6305, 0.9551, 0.6531], ["O", 0.9344, 0.49, 0.5499], ["O", 0.5499, 0.8304, 0.7991], ["Ta", 0.7392, 0.311, 0.8956], ["O", 0.665, 0.4493, 0.7326], ["Ta", 0.2774, 0.4414, 0.5738], ["O", 0.8349, 0.4539, 0.6501], ["O", 0.7793, 0.7067, 0.8067], ["Ta", 0.8683, 0.8854, 0.9226], ["O", 0.4674, 0.2826, 0.9585], ["O", 0.8471, 0.1819, 0.7699], ["O", 0.7337, 0.0206, 0.5298], ["O", 0.5474, 0.2744, 0.4803], ["O", 0.2871, 0.5037, 0.6325], ["O", 0.6553, 0.0145, 0.7064], ["O", 0.7013, 0.4753, 0.8906], ["O", 0.7442, 0.63, 0.5458], ["O", 0.4701, 0.5868, 0.8878], ["O", 0.4233, 0.0198, 0.9258], ["O", 0.5864, 0.7974, 0.6463], ["O", 0.7982, 0.7191, 0.9211], ["Ta", 0.6565, 0.6327, 0.9177], ["O", 0.4905, 0.1716, 0.7717], ["O", 0.7683, 0.1827, 0.4785], ["O", 0.1253, 0.3689, 0.607], ["Ta", 0.3617, 0.0833, 0.6594], ["O", 0.7962, 0.9129, 0.8675], ["O", 0.3548, 0.9636, 0.7886], ["Ta", 0.5504, 0.7109, 0.6981], ["O", 0.4076, 0.8289, 0.8693], ["O", 0.6531, 0.0135, 0.7885], ["O", 0.0433, 0.2147, 0.9579], ["O", 0.9015, 0.4062, 0.9896], ["Ta", 0.7238, 0.8582, 0.8182], ["O", 0.5851, 0.7121, 0.4734], ["O", 0.6081, 0.2171, 0.5615], ["O", 0.5712, 0.5837, 0.8019], ["O", 0.3765, 0.4086, 0.7933], ["O", 0.7934, 0.2618, 0.688], ["O", 0.8192, 0.2483, 0.9426], ["Ta", 0.2189, 0.385, 0.6669], ["Ta", 0.7299, 0.5655, 0.7744], ["Ta", 0.995, 0.5244, 0.7846], ["Ta", 0.6222, 0.1462, 0.5094], ["Al", 0.173, 0.6922, 0.8425], ["Ta", 0.8912, 0.8603, 0.6066], ["O", 0.029, 0.0682, 0.8074], ["O", 0.2184, 0.5425, 0.8657], ["O", 0.8446, 0.9128, 0.7787], ["Al", 0.5523, 0.3371, 0.5916], ["O", 0.9693, 0.9925, 0.475], ["O", 0.9141, 0.2704, 0.6019], ["O", 0.62, 0.1303, 0.9898], ["O", 0.0507, 0.2234, 0.8686], ["O", 0.3261, 0.7171, 0.4855], ["Ta", 0.7888, 0.0403, 0.7452], ["O", 0.3369, 0.3474, 0.4543], ["O", 0.3958, 0.0684, 0.7135], ["O", 0.3678, 0.8986, 0.439], ["O", 0.9615, 0.7591, 0.5581], ["O", 0.8926, 0.5863, 0.7442], ["Ta", 0.1809, 0.9872, 0.7974], ["Ta", 0.6872, 0.4138, 0.6759], ["Ta", 0.8947, 0.0674, 0.5206], ["O", 0.1548, 0.8317, 0.8123], ["O", 0.7673, 0.9599, 0.6251], ["O", 0.6321, 0.737, 0.8667], ["Ta", 0.3215, 0.5367, 0.7614], ["O", 0.0575, 0.3956, 0.6868], ["O", 0.6136, 0.5742, 0.6583], ["O", 0.1899, 0.7674, 0.8929], ["O", 0.3427, 0.5747, 0.5499], ["O", 0.9751, 0.8119, 0.9629], ["O", 0.2244, 0.9891, 0.6527], ["Ta", 0.2902, 0.8966, 0.904], ["O", 0.8815, 0.3838, 0.451], ["O", 0.97, 0.219, 0.5239], ["O", 0.5293, 0.7177, 0.5628], ["O", 0.9071, 0.0011, 0.7058], ["O", 0.031, 0.6297, 0.8268], ["O", 0.9981, 0.5772, 0.4769], ["O", 0.1417, 0.9822, 0.7371], ["O", 0.68, 0.6977, 0.7314], ["O", 0.9505, 0.9899, 0.5674], ["O", 0.2863, 0.474, 0.9519], ["Ta", 0.4954, 0.9898, 0.7593], ["O", 0.9838, 0.0037, 0.9092], ["Ta", 0.9613, 0.2209, 0.8152], ["O", 0.2417, 0.1706, 0.7981], ["O", 0.6039, 0.2242, 0.8957], ["Ta", 0.6469, 0.6432, 0.5975], ["O", 0.3907, 0.3389, 0.8707], ["O", 0.7622, 0.9627, 0.9566], ["O", 0.0411, 0.1619, 0.6689], ["O", 0.2111, 0.0088, 0.8683], ["O", 0.4865, 0.8568, 0.7198], ["Ta", 0.894, 0.6516, 0.5215], ["Ta", 0.0151, 0.3509, 0.559], ["O", 0.4903, 0.4966, 0.4891], ["Ta", 0.3863, 0.2383, 0.8102], ["O", 0.4357, 0.1278, 0.8517], ["Ta", 0.3384, 0.4813, 0.8964], ["O", 0.8283, 0.7598, 0.4806], ["O", 0.0372, 0.3522, 0.7908], ["O", 0.3534, 0.845, 0.9752], ["O", 0.0102, 0.8747, 0.6473], ["O", 0.1919, 0.9894, 0.9502], ["O", 0.3997, 0.3328, 0.5759], ["O", 0.5477, 0.7275, 0.9528], ["Ta", 0.9309, 0.3056, 0.6589], ["O", 0.3273, 0.6595, 0.8092], ["Ta", 0.4306, 0.1765, 0.9092], ["O", 0.6081, 0.4834, 0.5844], ["Ta", 0.4628, 0.6527, 0.5107], ["O", 0.6865, 0.541, 0.9675], ["O", 0.2989, 0.4174, 0.7154]]}, "structure_after_r2scan": {"lattice_angstrom": [[11.106, 0.0, 0.0], [0.0, 11.106, 0.0], [0.0, 0.0, 31.93]], "sites_fractional": [["Si", 0.0524, 0.0296, 0.4321], ["Ge", 0.2443, 0.2476, 0.4233], ["Si", 0.9703, 0.4888, 0.4348], ["Ge", 0.3024, 0.7539, 0.4295], ["Si", 0.4802, 0.9844, 0.4331], ["Ge", 0.7874, 0.2645, 0.4296], ["Si", 0.4836, 0.3733, 0.4575], ["Ge", 0.7238, 0.7404, 0.44], ["Si", 0.1184, 0.3912, 0.3907], ["Ge", 0.383, 0.1222, 0.3869], ["Si", 0.1303, 0.862, 0.3951], ["Ge", 0.4165, 0.5998, 0.3914], ["Si", 0.6108, 0.3664, 0.397], ["Ge", 0.9024, 0.1239, 0.3881], ["Si", 0.6265, 0.8825, 0.3932], ["Ge", 0.8595, 0.6214, 0.3917], ["Si", 0.0106, 0.2593, 0.3457], ["Ge", 0.2448, 0.9932, 0.3477], ["Si", 0.9971, 0.7481, 0.3502], ["Ge", 0.2545, 0.5104, 0.3483], ["Si", 0.5053, 0.2499, 0.3467], ["Ge", 0.7532, 0.0041, 0.3488], ["Si", 0.5068, 0.7521, 0.348], ["Ge", 0.7351, 0.493, 0.3492], ["Si", 0.1223, 0.125, 0.3043], ["Ge", 0.3778, 0.375, 0.3043], ["Si", 0.1223, 0.625, 0.3043], ["Ge", 0.3778, 0.875, 0.3043], ["Si", 0.6223, 0.125, 0.3043], ["Ge", 0.8778, 0.375, 0.3043], ["Si", 0.6223, 0.625, 0.3043], ["Ge", 0.8778, 0.875, 0.3043], ["Si", 0.0027, 0.0, 0.2609], ["Ge", 0.2472, 0.25, 0.2609], ["Si", 0.0027, 0.5, 0.2609], ["Ge", 0.2472, 0.75, 0.2609], ["Si", 0.5027, 0.0, 0.2609], ["Ge", 0.7472, 0.25, 0.2609], ["Si", 0.5027, 0.5, 0.2609], ["Ge", 0.7472, 0.75, 0.2609], ["Si", 0.1223, 0.375, 0.2174], ["Ge", 0.3778, 0.125, 0.2174], ["Si", 0.1223, 0.875, 0.2174], ["Ge", 0.3778, 0.625, 0.2174], ["Si", 0.6223, 0.375, 0.2174], ["Ge", 0.8778, 0.125, 0.2174], ["Si", 0.6223, 0.875, 0.2174], ["Ge", 0.8778, 0.625, 0.2174], ["Si", 0.0027, 0.25, 0.1739], ["Ge", 0.2472, 0.0, 0.1739], ["Si", 0.0027, 0.75, 0.1739], ["Ge", 0.2472, 0.5, 0.1739], ["Si", 0.5027, 0.25, 0.1739], ["Ge", 0.7472, 0.0, 0.1739], ["Si", 0.5027, 0.75, 0.1739], ["Ge", 0.7472, 0.5, 0.1739], ["Si", 0.1223, 0.125, 0.1304], ["Ge", 0.3778, 0.375, 0.1304], ["Si", 0.1223, 0.625, 0.1304], ["Ge", 0.3778, 0.875, 0.1304], ["Si", 0.6223, 0.125, 0.1304], ["Ge", 0.8778, 0.375, 0.1304], ["Si", 0.6223, 0.625, 0.1304], ["Ge", 0.8778, 0.875, 0.1304], ["Si", 0.0032, 0.0034, 0.0853], ["Ge", 0.2424, 0.2528, 0.0853], ["Si", 0.0059, 0.4983, 0.087], ["Ge", 0.2542, 0.7436, 0.0876], ["Si", 0.4965, 0.0015, 0.0871], ["Ge", 0.7508, 0.2444, 0.0883], ["Si", 0.5029, 0.5, 0.0867], ["Ge", 0.7423, 0.7527, 0.0864], ["Si", 0.1002, 0.3568, 0.0408], ["Ge", 0.3735, 0.1242, 0.0414], ["Si", 0.1223, 0.8658, 0.0465], ["Ge", 0.3797, 0.6182, 0.0403], ["Si", 0.6217, 0.366, 0.0469], ["Ge", 0.8799, 0.1309, 0.0398], ["Si", 0.6019, 0.867, 0.043], ["Ge", 0.883, 0.6333, 0.0459], ["Si", 0.9273, 0.2644, 0.9825], ["Ge", 0.262, 0.9637, 0.0014], ["Si", 0.0288, 0.7275, 0.0017], ["Ge", 0.22, 0.5059, 0.0042], ["Si", 0.5224, 0.2288, 0.0019], ["Ge", 0.7189, 0.0135, 0.0083], ["Si", 0.4716, 0.7633, 0.9944], ["Ge", 0.7686, 0.4827, 0.0109], ["O", 0.5833, 0.3058, 0.6463], ["O", 0.4242, 0.6059, 0.7224], ["O", 0.1479, 0.1316, 0.4482], ["O", 0.1231, 0.6264, 0.986], ["Ta", 0.1113, 0.1192, 0.913], ["O", 0.5068, 0.0163, 0.6324], ["O", 0.3077, 0.2257, 0.6514], ["O", 0.8352, 0.4564, 0.8075], ["O", 0.1757, 0.3737, 0.5313], ["O", 0.8291, 0.2406, 0.8515], ["O", 0.1596, 0.5392, 0.759], ["O", 0.527, 0.0251, 0.4798], ["Ta", 0.487, 0.6915, 0.8354], ["O", 0.2657, 0.1926, 0.9187], ["Ta", 0.0731, 0.9895, 0.6851], ["O", 0.804, 0.7085, 0.616], ["Al", 0.6358, 0.9401, 0.6521], ["O", 0.9442, 0.4794, 0.549], ["O", 0.5502, 0.8141, 0.7988], ["Ta", 0.7433, 0.3021, 0.8968], ["O", 0.671, 0.4349, 0.733], ["Ta", 0.2892, 0.4309, 0.5729], ["O", 0.8408, 0.4426, 0.6514], ["O", 0.7816, 0.6929, 0.8075], ["Ta", 0.8691, 0.8779, 0.9233], ["O", 0.4685, 0.277, 0.9577], ["O", 0.8472, 0.1654, 0.7711], ["O", 0.7409, 0.0073, 0.528], ["O", 0.5529, 0.2665, 0.4829], ["O", 0.3034, 0.4882, 0.6322], ["O", 0.6594, 0.9983, 0.7053], ["O", 0.706, 0.4667, 0.8923], ["O", 0.7524, 0.6158, 0.5451], ["O", 0.4729, 0.5736, 0.8883], ["O", 0.4265, 0.0085, 0.9251], ["O", 0.5936, 0.7828, 0.6465], ["O", 0.7942, 0.7126, 0.9227], ["Ta", 0.6547, 0.6237, 0.9192], ["O", 0.4903, 0.1555, 0.7716], ["O", 0.7751, 0.1763, 0.4796], ["O", 0.1359, 0.3636, 0.6065], ["Ta", 0.3672, 0.0674, 0.6585], ["O", 0.7982, 0.901, 0.8671], ["O", 0.3558, 0.9473, 0.7882], ["Ta", 0.555, 0.695, 0.6977], ["O", 0.4059, 0.8146, 0.8689], ["O", 0.653, 0.9978, 0.7879], ["O", 0.0439, 0.2125, 0.9566], ["O", 0.899, 0.4079, 0.9884], ["Ta", 0.7242, 0.8445, 0.8188], ["O", 0.5934, 0.7065, 0.4732], ["O", 0.6194, 0.2007, 0.5627], ["O", 0.5737, 0.5688, 0.8022], ["O", 0.3786, 0.393, 0.7932], ["O", 0.8014, 0.2496, 0.6886], ["O", 0.8215, 0.2447, 0.9443], ["Ta", 0.229, 0.3716, 0.6657], ["Ta", 0.7323, 0.5523, 0.7753], ["Ta", 0.9991, 0.5094, 0.7844], ["Ta", 0.6285, 0.135, 0.5095], ["Al", 0.1769, 0.677, 0.8439], ["Ta", 0.8988, 0.8483, 0.6062], ["O", 0.0292, 0.0512, 0.808], ["O", 0.2231, 0.5305, 0.8688], ["O", 0.8441, 0.8964, 0.7781], ["Al", 0.5624, 0.3218, 0.5915], ["O", 0.9758, 0.9835, 0.4739], ["O", 0.9267, 0.2613, 0.6028], ["O", 0.6193, 0.1262, 0.9887], ["O", 0.0599, 0.2113, 0.8672], ["O", 0.3356, 0.7117, 0.4849], ["Ta", 0.7913, 0.0251, 0.7448], ["O", 0.3418, 0.3383, 0.4562], ["O", 0.4003, 0.0534, 0.7128], ["O", 0.3655, 0.8989, 0.4397], ["O", 0.9701, 0.7452, 0.5584], ["O", 0.8962, 0.5733, 0.7447], ["Ta", 0.1813, 0.9719, 0.7989], ["Ta", 0.6934, 0.3985, 0.6763], ["Ta", 0.901, 0.0559, 0.5195], ["O", 0.1569, 0.8155, 0.813], ["O", 0.773, 0.9461, 0.6245], ["O", 0.6322, 0.7274, 0.8665], ["Ta", 0.3257, 0.5213, 0.7614], ["O", 0.067, 0.3866, 0.686], ["O", 0.6201, 0.5596, 0.6587], ["O", 0.1898, 0.7571, 0.8936], ["O", 0.35, 0.5659, 0.5493], ["O", 0.9769, 0.8045, 0.9625], ["O", 0.2284, 0.9758, 0.6528], ["Ta", 0.2905, 0.8861, 0.9045], ["O", 0.8797, 0.3823, 0.4512], ["O", 0.9773, 0.2069, 0.5246], ["O", 0.5388, 0.703, 0.5631], ["O", 0.9116, 0.9893, 0.7059], ["O", 0.0371, 0.6114, 0.8273], ["O", 0.0044, 0.5695, 0.4759], ["O", 0.1445, 0.968, 0.7378], ["O", 0.6832, 0.6844, 0.7318], ["O", 0.9552, 0.9765, 0.5668], ["O", 0.2906, 0.4685, 0.954], ["Ta", 0.4961, 0.973, 0.759], ["O", 0.9837, 0.9983, 0.9097], ["Ta", 0.9636, 0.2065, 0.8158], ["O", 0.2432, 0.1543, 0.7984], ["O", 0.6078, 0.2147, 0.8957], ["Ta", 0.6567, 0.6283, 0.5968], ["O", 0.3912, 0.3248, 0.8707], ["O", 0.7644, 0.9566, 0.957], ["O", 0.0491, 0.1505, 0.6706], ["O", 0.2116, 0.9949, 0.8677], ["O", 0.4889, 0.8412, 0.7193], ["Ta", 0.9018, 0.6422, 0.5204], ["Ta", 0.0247, 0.3406, 0.5583], ["O", 0.4974, 0.4899, 0.488], ["Ta", 0.3876, 0.2224, 0.8105], ["O", 0.4395, 0.1135, 0.8518], ["Ta", 0.3423, 0.4665, 0.8988], ["O", 0.8334, 0.7536, 0.4816], ["O", 0.0374, 0.3362, 0.7894], ["O", 0.3528, 0.8397, 0.9759], ["O", 0.0156, 0.8612, 0.6476], ["O", 0.1934, 0.9825, 0.9499], ["O", 0.411, 0.3215, 0.5743], ["O", 0.544, 0.7217, 0.9527], ["Ta", 0.9399, 0.2954, 0.6595], ["O", 0.3282, 0.6428, 0.8101], ["Ta", 0.4348, 0.1659, 0.9094], ["O", 0.6212, 0.4669, 0.585], ["Ta", 0.4712, 0.6455, 0.5092], ["O", 0.6786, 0.5344, 0.9688], ["O", 0.3058, 0.4032, 0.715]]}, "definitions": "The barrier for holes is the channel's valence edge less the insulator's, and that for electrons is the insulator's conduction edge less the channel's. By our own rule, the glass's valence edge passes over one filled level for every 20 anions, which in oxides usually puts it 0.2 to 0.7 eV under the highest, and with nitrogen can put it further. Its conduction edge passes over up to as many empty levels that are spread over fewer than ten atoms.", "run_times": ["r²SCAN and HSE06 on the channel's crystal in our DFT code (8 atoms): 40 s on 16 vCPUs (AMD EPYC).", "melt, quench and vibrations of the glass with PET-MAD, 6 runs (102 atoms): 797 to 1,451 s each on 4 vCPUs (AMD EPYC, Intel Xeon).", "r²SCAN relaxation of the glass in our DFT code, 6 runs (102 atoms): 92 to 294 s each on 16 vCPUs (AMD EPYC).", "levels of the glass in our DFT code, once with HSE06 and twice with dielectric-dependent PBE0, 6 runs (102 atoms): 207 to 438 s each on 16 vCPUs (AMD EPYC, Intel Xeon).", "melt and quench of the insulator on the channel with PET-MAD, 10 runs (220 atoms): 564 to 1,310 s each on 16 vCPUs (AMD EPYC, Intel Xeon).", "r²SCAN relaxation of the stack in our DFT code, 10 runs (220 atoms): 150 to 591 s each on 16 vCPUs (AMD EPYC, Intel Xeon)."]}